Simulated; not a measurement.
{"property": "adsorption energy", "adsorbate": "Mo(C6H6)2", "adsorbate_name": "bis(benzene)molybdenum", "adsorbate_formula": "C12H12Mo", "surface": "TiN(111), with a full layer of O in the places of the next N", "series": ["Adsorption of compounds of Mo on TiN(111), with a full layer of O in the places of the next N, changing the ligands", "Adsorption of Mo(C6H6)2 on TiN(111), changing how the surface is ended"], "definition": "The energy of the slab with one adsorbate, less those of the relaxed clean slab and the free adsorbate, so that a negative one means binding. It has no zero-point, thermal or spin–orbit term.", "method": "Plane-wave PAW DFT, with a dipole correction and Gaussian smearing of 0.2 eV, extrapolated to none. r²SCAN+rVV10 relaxed the slabs at a cutoff of 570 eV with a shifted 2×2 mesh, and their energies are single points with a shifted 3×3 mesh. rev-vdW-DF2 and vdW-DF2 each relaxed the lowest structure and its references again, with no search of its own (so a looser form may be lower in it) and with the slab scaled to its own lattice, at 510 eV (570 for vdW-DF2). The free adsorbate is in a box, at Γ with 0.01 eV of smearing, relaxed from a conformer that the learned potential OrbMol chose. The DFT code's cutoffs are the middle of a smooth edge, and its single points have its search for lower electronic states. Its runs with the adsorbate are spin-polarised, with a free moment.", "slab": "The slab was cut from the bulk crystal, with 7 atomic layers, of which 4 are Ti. The lowest 3 are held at the bulk's places. A held layer of O covers its back. Its cell has 48 Ti, 36 N and 24 O, and one adsorbate on one side, which is 1.08 per nm².", "search": "The learned potential PET-MAD with D3 and another learned potential proposed poses from 240 starts and 48 further moves. DFT took a few steps in 14 trials, and went on to relax 5. The search was for the whole molecule, and didn't look for its reactions, whose products may lie much lower. A further search with PET-MAD, from 80 more starts, let the molecule's ligands slip on its metal, and DFT's trials include its best whole poses. Starts were put in contact, so a barrier may lie between the gas and a structure here.", "known_errors": "This sort of face wasn't checked against measurements. On others r²SCAN+rVV10 mostly bound small adsorbates too strongly, with mean errors of 23% for atoms, radicals and CO on bare metals, 31% for other molecules there and 41% on bare conducting compounds. Against the RPA on its own structures, on Cu, Ru, Mo and TiN, r²SCAN+rVV10 bound molecules more strongly by 0.42 eV on average (44%, in 38 cases), and atoms and radicals by 0.45 eV (12%, in 17). rev-vdW-DF2 did so by 21% and 13%. In 70 random cases, two searches that were at least as thorough as this one differed by over 0.05 eV in five (by up to 1.2 eV, or about 50%), and in a sixth only one of them found a minimum with the molecule whole. So a lower structure is missed in a few per cent or more. In 25 cases, 1.3 to 2 times the area moved the energy by 0.02 eV on average (1%), and 0.19 at most. On ten metallic faces two more held layers moved CO's and O's energies by 0.06 eV on average (2%), and by 0.13 at most.", "notes": ["The full, ordered layer is an idealised ending."], "adsorption_energy_eV": {"r²SCAN+rVV10": -1.42, "rev-vdW-DF2": -1.31, "vdW-DF2": -1.34}, "log10_of_the_desorption_rate_per_s": {"about": "Only an estimate, which takes the binding energy for the barrier. Its prefactor of 1e16 per second is assumed, and could be off by two or three powers of ten. Each 0.1 eV of error in the energy is about another, and r²SCAN+rVV10 mostly binds too strongly, so the true rate is probably higher, and may lie outside the range. A reaction may come first.", "150 °C": {"r²SCAN+rVV10": -1, "range_over_the_functionals": [-1, 0]}, "300 °C": {"r²SCAN+rVV10": 4, "range_over_the_functionals": [4, 4]}}, "in_r²SCAN+rVV10": {"geometry": {"about": "A bond here is a distance within 0.4 Å of the sum of two covalent radii, or 0.3 Å with H.", "binding": "No atom of it is within bonding distance of the surface, and it has no ordinary hydrogen bond.", "pair_that_comes_nearest_to_a_bond_ang": {"adsorbate H to surface Ti": 3.04}, "height_of_its_lowest_C_over_the_outermost_O_ang": 2.83, "largest_move_in_the_slab_but_for_H_ang": {"Ti": 0.04}, "shortest_distance_to_its_periodic_images_ang": 5.37}, "parts_of_the_energy_eV": {"straining_the_slab": 0.09, "straining_the_adsorbate": 0.01, "between_its_periodic_images_without_the_slab": -0.03, "joining_the_two_in_those_shapes": -1.49}, "rVV10's_term_within_the_whole_eV": -0.54, "bader_charges_e": {"net_on_the_adsorbate's_atoms": 0.61}, "dipole_of_the_free_adsorbate_debye": 0.0, "work_function_clean_and_covered_eV": [5.64, 2.82], "d_band_centre_of_the_clean_site_from_the_fermi_level_eV": {"Ti": 0.69}, "moments_muB": {"free_adsorbate": 0.0, "clean_slab": 0.0, "slab_with_the_adsorbate": 0.66, "of_which_on_the_adsorbate_by_hirshfeld": 0.59}, "other_relaxed_structures": [{"binding": "No atom of it is within bonding distance of the surface, and it has no ordinary hydrogen bond.", "spin": "Unlike the main structure, this one was calculated without spin, and wasn't tested for a magnetic state."}, {"binding": "Its Mo is bonded to 1 Ti of the surface. Within the slab 3 Ti–N bonds opened.", "closest_bonds": ["adsorbate Mo (which had bonds to 12 C) to surface Ti (which had 3 N and 3 O among its neighbours), 3.01 Å"], "spin": "Unlike the main structure, this one was calculated without spin, and wasn't tested for a magnetic state.", "energy_from_the_same_zero_eV": -0.92}], "structure": {"about": "In Å, from the slab's nearest atom, with z along the outward normal.", "cell_ang": [[10.347, 0.0, 0.0], [-5.174, 8.961, 0.0], [0.0, 0.0, 30.0]], "adsorbate": ["Mo -0.01 -2.91 4.14", "C 2.24 -2.58 4.02", "C 1.82 -3.24 2.83", "C 1.12 -4.47 2.92", "C 0.82 -5.03 4.19", "C 1.23 -4.36 5.37", "C 1.94 -3.14 5.29", "H 2.75 -1.63 3.94", "H 2.02 -2.79 1.87", "H 0.77 -4.96 2.02", "H 0.26 -5.95 4.24", "H 0.98 -4.78 6.34", "H 2.23 -2.62 6.19", "C -1.89 -2.54 5.37", "C -1.17 -1.32 5.28", "C -0.83 -0.79 4.01", "C -1.21 -1.48 2.83", "C -1.93 -2.69 2.92", "C -2.27 -3.23 4.18", "H -2.13 -2.96 6.34", "H -0.86 -0.81 6.19", "H -0.26 0.13 3.94", "H -0.91 -1.09 1.87", "H -2.18 -3.24 2.02", "H -2.79 -4.17 4.25"], "nearest_atoms_of_the_slab": ["O 0.00 0.00 0.00", "O 2.59 -1.49 0.00", "O 0.01 -5.96 0.00", "O -2.58 -4.47 0.00", "O -2.58 -1.49 -0.01", "O 2.59 -4.47 -0.01", "O 0.01 -2.98 0.00", "Ti 0.87 -4.46 -0.98", "Ti -1.71 -2.97 -0.98", "Ti -1.72 0.02 -0.97", "Ti 3.46 -2.97 -0.97", "Ti 0.87 -1.48 -0.96", "O -2.58 1.50 0.00", "O -5.17 -2.98 0.00", "Ti -4.30 -4.46 -0.95", "Ti 0.87 -7.45 -0.95"]}}, "as_the_other_functionals_relaxed_it": {"rev-vdW-DF2": {"lattice_longer_by_percent": 0.1, "distance_from_its_H_to_Ti_ang": 3.1}, "vdW-DF2": {"lattice_longer_by_percent": 2.5, "distance_from_its_H_to_Ti_ang": 3.23}}, "orbital_levels_from_the_vacuum_eV": {"about": "An empty level within 1.2 eV of the vacuum is left out.", "r²SCAN+rVV10": {"free_adsorbate": {"highest_filled": -3.15, "lowest_empty": -1.27}}}, "runs_below": "They are those on the slab with its adsorbate, and any that ran out of memory. The references' had like inputs, and are left out with their warnings. The first steps were stopped after six on purpose, which the DFT code can call a failure.", "run_times": ["relaxations with a learned potential, and not DFT (133 atoms): 55 s on one shared H100.", "search for poses with the learned potential PET-MAD-S 1.6.0 and D3, 2 runs (133 atoms): 931 to 1,394 s each on 16 vCPUs (AMD EPYC, Intel Xeon).", "r²SCAN+rVV10 first steps from several poses in the DFT code, 4 runs (133 atoms): 636 to 2,172 s each on 8 vCPUs (AMD EPYC, Intel Xeon).", "r²SCAN+rVV10 relaxation, 6 runs (133 atoms): 178 to 1,695 s each on 8 vCPUs (AMD EPYC, Intel Xeon).", "r²SCAN+rVV10 single point (133 atoms): 1,076 s on 16 vCPUs (AMD EPYC).", "run in the DFT code that needed more memory: 617 s on 16 vCPUs (AMD EPYC).", "r²SCAN+rVV10 single point (133 atoms): 959 s on 32 vCPUs (Intel Xeon).", "r²SCAN+rVV10 single point, 3 runs (133 atoms): 453 to 1,887 s each on 8 vCPUs (AMD EPYC, Intel Xeon).", "run in the DFT code that needed more memory, 2 runs: 213 to 558 s each on 8 vCPUs (AMD EPYC).", "rev-vdW-DF2 relaxation (133 atoms): 576 s on 8 vCPUs (AMD EPYC).", "rev-vdW-DF2 single point (133 atoms): 510 s on 16 vCPUs (Intel Xeon).", "vdW-DF2 relaxation (133 atoms): 1,070 s on 16 vCPUs (Intel Xeon).", "vdW-DF2 single point (133 atoms): 407 s on 16 vCPUs (AMD EPYC)."]}